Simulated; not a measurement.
{"formula": "Ca5Cu2Cd", "space_group": "I4/mcm", "property": "optical response and colour of a metal", "method": {"name": "r²SCAN", "program": "dft", "known_error": "In our tests on 21 metals, its reflectance near 633 nm missed the measured one by 4 percentage points in the median, but by 19 to 28 in copper, TiN and AuAl₂, and in an earlier test by 38 in VN."}, "notes": ["The spectrum is that of independent particles, without local fields or spin–orbit coupling. The free electrons' damping isn't calculated, but taken as 0.1 eV. The transitions between bands are smeared by 0.1 eV, and their lifetimes, which would smooth peaks and dips, are left out.", "A reflectance is a flat surface's at normal incidence, and the colour is that of its mirror reflection in daylight. They and ε are means over polarisations. The film is free-standing and has that mean ε, and the sunlight is AM1.5G. The sphere is far smaller than the wavelength, and a value for a range is a mean over photon energy.", "r²SCAN puts the filled d bands of Cu too high, so any transitions from them begin too low, in a true metal by some tenths of an eV.", "The lowest plasmon is taken as the first energy at which ε₁ rises through zero with an ε₂ under 2, or under 5 if that zero is sharp. The strongest peak of energy loss can lie far higher. Over 8 eV ε₁ often grazes zero, so the plasmon can be many eV wide, and another zero could have counted. Its energy hasn't been tested against measurement."], "values": {"unscreened_plasma_energy_of_free_electrons_eV": 3.24, "least_unscreened_plasma_energy_over_polarisations_eV": 2.97, "polarisation_of_plasmon_and_onset": "across c", "lowest_plasmon_eV": 8.82, "interband_onset_eV": null, "reflectance_percent": {"450 nm": 66, "550 nm": 71, "633 nm": 73, "650 nm": 73}, "permittivity_at_633_nm": {"ε1": -11, "ε2": 8.1}, "interband_ε2": {"0.5 eV": 70, "0.75 eV": 44, "1 eV": 39, "1.25 eV": 21, "1.5 eV": 14, "2 eV": 7.5, "3 eV": 2.8, "5 eV": 3.2}, "plasmonic_quality_−ε1/ε2_at_633_nm": 1.4, "colour_CIELAB": {"L*": 88, "a*": -1, "b*": 5, "C*": 5}, "sunlight_absorbed_by_an_opaque_piece_percent": 28, "daylight_through_a_10_nm_film_percent": 49, "width_of_hyperbolic_range_eV": 0.0, "absorption_of_a_small_sphere_in_water_um2_per_um3": {"400 to 700 nm": 51, "700 to 1350 nm": 4.7}, "mean_interband_ε2_from_800_to_2500_nm": 35}, "structure": {"cell": {"a": 7.893, "c": 14.735}, "sites": [["Ca", "4c", 0, 0, 0], ["Ca", "16l", 0.1696, 0.6696, 0.1394], ["Cu", "8h", 0.3895, 0.8895, 0], ["Cd", "4a", 0, 0, 0.25]], "relaxed_in": "r²SCAN", "starting_structure": "a calculated one from the Materials Project"}, "ground_state": {"method": "r²SCAN", "program": "dft", "energy_above_hull_meV_per_atom": 0, "magnetic_order": "none"}, "notes_on_the_results": {"notes": ["The free electrons' plasma energy is 3.24 eV (3.4 across c and 3.0 along c). The plasmon is given for light polarised across c, where the crystal conducts best. That polarisation's ε₁ first rises through zero at 4.48 eV, but with an ε₂ of 2.5 that is too damped to count as a plasmon. With such a loss a zero counts only if its width is under a fifth of its energy, and this one's width is 4.32 eV. The lowest zero that is sharp, or has little loss, is the plasmon at 8.82 eV.", "Up to 8 eV, the mean ε₂ of the transitions between bands has a local peak of 3.2 at 5.1 eV. For light polarised across c, the ε₂ of the transitions between bands is already over 1 at 0.3 eV, the lowest energy that is looked at, so no onset is given. A clear window, in which it stays under 1 just above the plasmon, is looked for only where the plasmon lies under 5 eV.", "Between 0.5 and 5 eV, a small sphere of it in water absorbs with its most prominent peak at 2.92 eV, where its cross-section for each volume is 111 μm² per μm³ and ε is −2.9 + 2.7i for the polarisation that absorbs most. The sphere's plasmon needs ε₁ near −3.5 and a small ε₂.", "From 4.49 eV to 4.59 eV, ε₁ is negative for one polarisation and positive for another, and that is the widest of several such stretches. But to count as hyperbolic it has to be larger in size than ε₂ in both, and no such range is 0.05 eV wide. Within that stretch it comes nearest at 4.52 eV, where ε is 0.03 + 2.6i across c and −0.26 + 2.5i along c."]}, "run_times": {"this_property": ["r²SCAN single point with independent-particle optics (16 atoms, 147 k-points, 284 bands, k·p interpolation between the k-points): 3.9 min on 4 vCPUs (AMD EPYC)."]}}